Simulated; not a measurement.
{"film": "amorphous Ga–Zn oxide (Ga:Zn = 1:5)", "defect": "one added H", "series": "Added H atoms in amorphous Ga–Zn oxide (Ga:Zn = 1:5), from site to site", "method": "Plane-wave PAW DFT in our DFT code, at the one k-point (¼, ¼, ¼) and at the film's own fixed lattice. r²SCAN found the structures, with the middle of a smooth cutoff at 330 eV in the searches and then at 540 eV. HSE06, DD-PBE0 and HISS are single points at those structures, at 510 eV. DD-PBE0 has 1/ε∞ = 0.288 of exact exchange, by the film's calculated ε∞, and HISS is a double range-separated hybrid. An even number of electrons was relaxed without spin, and then tested for a lower magnetic state in r²SCAN, but in the hybrids only at saddles with a narrow gap. \"HSE06, relaxed\" is no single point, but has each structure converged again in HSE06. At each charge DFT relaxed starting structures about the site, and for a full shell that stayed there a learned potential proposed more. The lowest form at the site was taken, which needn't be the lowest in the cell. Where hops were searched, it then settled, step by step, into any lower minimum that it reaches with its electrons kept, either over less than 0.2 eV or, if that minimum is no hop away, by a way no higher than its lowest hop. Values are for the settled form unless they say otherwise. H was searched throughout one sphere, of radius 3.5 Å about an O, so its forms lie at different places. At +1 it's a hydroxyl. At −1 it was searched as H⁻ on metal, and separately as a hydroxyl beside two electrons that metals trap within 4.2 Å of the H, and a level takes the lower of those in each method unless it says otherwise. That second search mostly began by drawing two metals together as the O between them made way. It had no learned potential, hops or settling, so how fast its form arises is unknown, and charge 0 wasn't started from it. A hop moves an O or H by over 1.5 Å to another site, or changes what an H is bonded to. It keeps any trapped electrons at every minimum and saddle on its way, and in r²SCAN has a barrier back of at least 0.15 eV. Its barrier is r²SCAN's highest saddle over the start, with no zero-point energy or correction for images. Where it has several, those within 0.1 eV of that one were tested too, and some lower ones, as where its prefactor is large. Its rate adds the waiting time over any of them that lengthens the wait by a quarter or more in some method. An untested one may still be the slowest. A rate is along that one way, and counts no time in any minimum but the start. A hop's end may fall further. A single hop may be undone, so these aren't the activation energies of diffusion. Climbing-image nudged elastic bands (NEBs) ran towards the likeliest neighbouring minima. A saddle was sought at each hump, and any that converged was relaxed down both sides, until saddles, or NEBs with no hump, joined the two ends, or a few rounds had run. The lowest hops found are given, with each sort of end in turn. Rates are from harmonic transition-state theory with quantum modes and no thermal expansion, times Skodje and Truhlar's tunnelling factor for a parabolic barrier. A prefactor is one saddle's rate divided by exp(−barrier/kT), so it includes the zero-point energy, which the barrier leaves out. Every method's rate has r²SCAN's prefactor, in which any other mode within 15 cm⁻¹ of zero counts as 15. The modes are the whole cell's, at the lower cutoff. Structures and charges are r²SCAN's. In, Ga and Zn count as bonded to O within 2.65, 2.35 and 2.5 Å, and to H within 2.45, 2.2 and 2.25. A bond to O is broken or made if it passes that by 0.15 Å on both sides. Coordinates are in Å from the O, the vacant site, the H or the middle of two H.", "film's_making": "The film is modelled by 7 cubic, periodic and stoichiometric cells of 150 atoms, with no surface and no hydrogen of their own. A learned potential cooled each from a melt, at 30 K/ps from 1,900 to 700 K, at no pressure. Most compositions were cooled more slowly, but those like this one then tend to crystallise. 1 more of this film's cells was dropped for beginning to crystallise. r²SCAN relaxed the cells to zero pressure, though a cube keeps a shear stress of about 1 GPa, and aged them: it put a vacancy (neutral, and +2) or a proton at each O, or a hydride beside each metal atom, relaxed, undid that and relaxed again, and kept any form that was over 0.04 eV lower with no O–O or metal–metal bond. A wider search can still find lower ones. A sputtered or ALD film isn't made so, and its structure may differ.", "known_errors": "At 34 sites r²SCAN's search was repeated with twice the effort and another seed. Of their 50 lowest barriers, 37 stayed within 0.05 eV. The rest moved by a median of 24%, and three several-fold, mostly as the defect began in another form. At the full cutoff and with opposite finite differences, 12 hops' r²SCAN prefactors moved by 0.08 of a decade (root mean square; 20%), but the harmonic approximation itself wasn't tested. Converged again in cells eight times as large, in r²SCAN at the lower cutoff, 61 barriers moved by 0.10 eV (root mean square; 12% of their mean), and most where the defect rearranges the film widely. Nine more had saddles whose filled level lay over r²SCAN's conduction edge or within 0.3 eV of it, and at least four of those ionised. Even with their electrons kept at the defect, the nine fell by 25% on average (17% in HSE06 at those structures), and two by over 75%. At the same structures, 31 r²SCAN barriers differed in VASP by 0.05 eV (root mean square; 6%). Against the RPA at the same structures, 36 barriers of defects with H were on average 12% lower in r²SCAN, and 7 to 8% in HSE06 and DD-PBE0, while HISS's scattered by 12%. For 24 of bare vacancies, the root mean square difference was 5% in HSE06 and DD-PBE0, 10% in r²SCAN and 14% in HISS. ", "lab_check": "We found no measurement of single hops in a film, or of H⁻'s, so only H⁺'s long-range diffusion was tested. For H⁺ in crystalline In₂O₃, HSE06's diffusivity at 450 °C was 6 times the measured one, within our bar of 30 times, but its activation energy was 44% (0.21 eV) too high, which misses our bar of 25%. In amorphous InGaZnO₄, HSE06's diffusivity (a geometric mean of eight cells) was off from four measured ones by a factor of 12 (from the logarithms' root mean square), within the bar of 30, being about 12 times too low at 100 °C and 19 times too high at 400. Its activation energy was 54% (0.44 eV) over the slope through those four, which misses the bar of 25%, and the other methods' were 46 to 68% over. The search was widened after the first comparison, in which HSE06 had a factor of 14 and 61%. The four are from one study, by way of a later paper's figure, of films rich in H whose ratio we took to be 1:1:1, and don't lie on one line: deuterium's slope up to 200 °C is 0.89 eV, and H's from 300 °C is 1.29. In crystalline ZnO, where we set no bar as measured slopes disagree, HSE06's diffusivity at 300 °C was about 85 times two measured ones, which traps may lower. Models of films' anneals and transistors' drift that were built on like calculations have missed their tests against measurements.", "cell": {"atoms": "Ga12 Zn60 O78", "side_Å": 12.29, "film's_density_g/cm³": 5.27}, "site": "cell 7, site 124, an O that was chosen at random, apart from its cell's others", "charges": [{"charge": "+1", "start": {"hydrogen_is": "a hydroxyl", "hydrogen": [{"nearest_O_Å": 1.002, "next_O_Å": 1.68, "between_those_O_Å": 2.68, "nearest_O's_metals": "Zn at 2.01 Å (4 O), Zn at 2.05 Å (4 O), Zn at 2.16 Å (4 O)", "Bader_charge_e": 0.61}]}, "search": "20 relaxations at neighbouring places, 30 NEBs and 30 saddles", "hops": [{"hop": "the proton moves to another O", "saddles_on_the_way": 1, "H_moves_Å": [1.83], "film's_change": {"furthest_move": "O by 1.17 Å", "move_over_0.5_Å": "2 O and 1 Zn", "bonds_broken": "1 Zn–O", "bonds_made": "1 Zn–O"}, "saddle": {"its_unstable_mode_moves_most": "H", "hydrogen": [{"nearest_O_Å": 1.231, "next_O_Å": 1.25, "between_those_O_Å": 2.47, "nearest_O's_metals": "Ga at 1.89 Å (4 O), Zn at 1.95 Å (4 O), Zn at 2.07 Å (5 O)", "Bader_charge_e": 0.61}], "atoms_within_3.5_Å_of_the_moving_H_xyz": "H 0.00 0.00 0.00; O -0.78 0.53 -0.79; O 0.90 -0.65 0.59; Zn 0.53 0.19 -2.20; Zn 0.18 -2.31 -0.10; Ga -1.47 2.03 0.14; O -1.75 -1.84 0.28; Zn 2.61 0.30 0.23; Zn -2.41 -0.65 -1.25; O 0.46 -1.86 -2.08; Zn -1.87 -0.86 1.96; O -2.26 1.06 1.51; Zn 1.27 -0.66 2.56; O 0.16 2.93 0.26; O 2.31 1.02 -1.55; Zn 0.88 2.52 2.00; O 2.38 1.16 2.05; O -0.45 -1.14 3.25", "imaginary_wavenumber_cm⁻¹": 1003}, "end": {"hydrogen_is": "a hydroxyl", "hydrogen": [{"nearest_O_Å": 0.983, "next_O_Å": 2.08, "between_those_O_Å": 3.0, "nearest_O's_metals": "Zn at 2.00 Å (4 O), Zn at 2.06 Å (4 O), Zn at 2.06 Å (4 O)", "Bader_charge_e": 0.59}]}, "end_over_the_start_eV": {"r²SCAN": 0.25, "HSE06": 0.26, "DD-PBE0": 0.25, "HISS": 0.29, "HSE06, relaxed": 0.27}, "barrier_eV": {"r²SCAN": 0.53, "HSE06": 0.54, "DD-PBE0": 0.56, "HISS": 0.65, "HSE06, relaxed": 0.55}, "barrier's_range_across_methods": {"eV": 0.13, "percent_of_their_mean": 22}, "zero-point_change_eV": -0.13, "rates": {"100 °C": {"prefactor_THz": 70.0, "log10_of_the_rate_per_second": {"r²SCAN": 6.7, "HSE06": 6.5, "DD-PBE0": 6.3, "HISS": 5.0, "HSE06, relaxed": 6.4}, "range_in_decades": 1.7, "H's_rate_over_D's": 4.3}, "250 °C": {"prefactor_THz": 19.0, "log10_of_the_rate_per_second": {"r²SCAN": 8.2, "HSE06": 8.0, "DD-PBE0": 7.9, "HISS": 7.0, "HSE06, relaxed": 8.0}, "range_in_decades": 1.2, "H's_rate_over_D's": 2.8}, "400 °C": {"prefactor_THz": 10.0, "log10_of_the_rate_per_second": {"r²SCAN": 9.1, "HSE06": 8.9, "DD-PBE0": 8.8, "HISS": 8.1, "HSE06, relaxed": 8.9}, "range_in_decades": 0.9, "H's_rate_over_D's": 2.2}}}, {"hop": "the proton moves to another O", "saddles_on_the_way": 2, "H_moves_Å": [2.66], "film's_change": {"furthest_move": "O by 0.58 Å", "move_over_0.5_Å": "1 O", "bonds_broken": "1 Zn–O", "bonds_made": "1 Zn–O"}, "saddle": {"its_unstable_mode_moves_most": "H", "hydrogen": [{"nearest_O_Å": 1.216, "next_O_Å": 1.24, "between_those_O_Å": 2.39, "nearest_O's_metals": "Zn at 1.94 Å (4 O), Zn at 2.02 Å (4 O), Zn at 2.07 Å (4 O)", "Bader_charge_e": 0.59}], "atoms_within_3.5_Å_of_the_moving_H_xyz": "H 0.00 0.00 0.00; O 0.40 0.60 0.98; O -0.63 -0.10 -1.06; Zn -1.27 1.42 0.08; Zn 1.13 -0.33 -2.04; Zn -0.21 -0.71 2.39; Zn 2.23 1.04 0.53; Zn -2.38 -0.77 -1.70; O 2.71 0.50 -1.30; O -1.82 -1.61 2.09; O -2.89 1.17 1.18; O 0.96 -2.20 -2.52", "imaginary_wavenumber_cm⁻¹": 1007}, "end": {"hydrogen_is": "a hydroxyl", "hydrogen": [{"nearest_O_Å": 0.979, "next_O_Å": 2.01, "between_those_O_Å": 2.71, "nearest_O's_metals": "Zn at 1.99 Å (4 O), Zn at 2.11 Å (4 O), Zn at 2.13 Å (4 O)", "Bader_charge_e": 0.57}]}, "end_over_the_start_eV": {"r²SCAN": 0.76, "HSE06": 0.81, "DD-PBE0": 0.83, "HISS": 0.95, "HSE06, relaxed": 0.81}, "barrier_eV": {"r²SCAN": 0.95, "HSE06": 1.0, "DD-PBE0": 1.04, "HISS": 1.19, "HSE06, relaxed": 1.01}, "barrier's_range_across_methods": {"eV": 0.24, "percent_of_their_mean": 23}, "zero-point_change_eV": -0.16, "rates": {"100 °C": {"prefactor_THz": 420.0, "log10_of_the_rate_per_second": {"r²SCAN": 1.8, "HSE06": 1.1, "DD-PBE0": 0.5, "HISS": -1.5, "HSE06, relaxed": 1.0}, "range_in_decades": 3.3, "H's_rate_over_D's": 2.8}, "250 °C": {"prefactor_THz": 130.0, "log10_of_the_rate_per_second": {"r²SCAN": 4.9, "HSE06": 4.5, "DD-PBE0": 4.0, "HISS": 2.6, "HSE06, relaxed": 4.4}, "range_in_decades": 2.3, "H's_rate_over_D's": 2.2}, "400 °C": {"prefactor_THz": 71.0, "log10_of_the_rate_per_second": {"r²SCAN": 6.7, "HSE06": 6.4, "DD-PBE0": 6.0, "HISS": 4.9, "HSE06, relaxed": 6.3}, "range_in_decades": 1.8, "H's_rate_over_D's": 1.9}}}, {"hop": "the proton moves to another O", "saddles_on_the_way": 3, "at_the_highest": "H turns on its O", "H_moves_Å": [4.13], "film's_change": {"furthest_move": "O by 0.57 Å", "move_over_0.5_Å": "2 O", "bonds_broken": "1 Zn–O", "bonds_made": "2 Zn–O"}, "saddle": {"its_unstable_mode_moves_most": "H", "hydrogen": [{"nearest_O_Å": 0.977, "next_O_Å": 2.17, "between_those_O_Å": 3.07, "nearest_O's_metals": "Ga at 1.88 Å (4 O), Zn at 1.91 Å (4 O)", "Bader_charge_e": 0.58}], "atoms_within_3.5_Å_of_the_moving_H_xyz": "H 0.00 0.00 0.00; O 0.02 -0.65 0.73; O 0.60 0.79 -1.93; Zn 1.43 0.20 1.71; Ga -0.96 -2.02 -0.11; Zn 0.39 2.17 -0.64; O -1.39 1.89 0.40; O -2.05 -0.84 -1.05; O 1.87 1.80 0.62; Zn -1.06 0.05 -2.51; Zn -2.77 0.49 0.28; O 0.15 -3.05 -1.17"}, "end": {"hydrogen_is": "a hydroxyl", "hydrogen": [{"nearest_O_Å": 1.012, "next_O_Å": 1.65, "between_those_O_Å": 2.66, "nearest_O's_metals": "Ga at 1.94 Å (4 O), Zn at 1.95 Å (4 O), Zn at 2.18 Å (4 O)", "Bader_charge_e": 0.61}]}, "end_over_the_start_eV": {"r²SCAN": 0.43, "HSE06": 0.46, "DD-PBE0": 0.49, "HISS": 0.62, "HSE06, relaxed": 0.46}, "barrier_eV": {"r²SCAN": 0.99, "HSE06": 1.05, "DD-PBE0": 1.07, "HISS": 1.17, "HSE06, relaxed": 1.06}, "barrier's_range_across_methods": {"eV": 0.18, "percent_of_their_mean": 17}, "notes": ["It has no rates, as the start or the saddle has another imaginary mode, or the saddle none."]}]}, {"charge": "−1", "start": {"hydrogen_is": "H on metal", "hydrogen": [{"nearest_O_Å": 2.746, "its_metals": "Zn at 1.61 Å (3 O), Zn at 1.67 Å (3 O)", "Bader_charge_e": -0.39}]}, "search": "40 relaxations at neighbouring places, 35 NEBs and 39 saddles", "ionising": "It can give electrons to the conduction band, as it becomes a hydroxyl. In r²SCAN the lowest such way found has its top 1.97 eV over the start. That is only an upper bound, and has no rate, since the band lies well over its true edge at this k-point.", "hops": [{"hop": "from H on metal to a hydroxyl", "saddles_on_the_way": 3, "H_moves_Å": [2.1], "film's_change": {"furthest_move": "Zn by 0.98 Å", "move_over_0.5_Å": "1 Zn and 3 O", "bonds_broken": "4 Zn–O", "bonds_made": "2 Zn–O"}, "saddle": {"its_unstable_mode_moves_most": "H", "hydrogen": [{"nearest_O_Å": 1.429, "next_O_Å": 2.8, "between_those_O_Å": 2.94, "nearest_O's_metals": "Zn at 1.93 Å (3 O), Zn at 1.99 Å (4 O), Zn at 2.00 Å (5 O)", "its_metals": "Zn at 1.72 Å (2 O), Zn at 1.85 Å (3 O)", "Bader_charge_e": -0.02}], "atoms_within_3.5_Å_of_the_moving_H_xyz": "H 0.00 0.00 0.00; O 1.32 0.52 -0.17; Zn -0.75 0.09 1.54; Zn -1.57 -0.64 -0.73; Zn 0.82 2.35 -0.57; Zn 2.18 -0.83 -1.36; O 0.90 -0.29 2.63; Zn 2.37 0.57 1.53; O -1.40 -0.10 -2.71; O 1.41 -2.65 -0.90; O -1.63 -2.52 -1.41; O -2.34 0.51 2.46; O 0.49 3.28 1.03", "imaginary_wavenumber_cm⁻¹": 1062}, "end": {"hydrogen_is": "a hydroxyl", "hydrogen": [{"nearest_O_Å": 0.999, "next_O_Å": 2.68, "between_those_O_Å": 2.98, "nearest_O's_metals": "Zn at 2.03 Å (3 O), Zn at 2.06 Å (4 O), Zn at 2.08 Å (5 O)", "Bader_charge_e": 0.49}], "trapped_electrons": {"of_the_highest_filled_level": "Zn with 2 O has 18% (and gains 0.63 e), Zn with 3 O has 16% (and gains 0.46 e)", "closest_of_those_metals": "Zn–Zn at 2.44 Å, against 3.15 in the perfect film"}}, "end_over_the_start_eV": {"r²SCAN": 0.35, "HSE06": 0.3, "DD-PBE0": 0.3, "HISS": 0.34, "HSE06, relaxed": 0.3}, "barrier_eV": {"r²SCAN": 0.83, "HSE06": 0.86, "DD-PBE0": 0.89, "HISS": 0.94, "HSE06, relaxed": 0.87}, "barrier's_range_across_methods": {"eV": 0.1, "percent_of_their_mean": 12}, "zero-point_change_eV": -0.04, "rates": {"100 °C": {"prefactor_THz": 77.0, "log10_of_the_rate_per_second": {"r²SCAN": 2.6, "HSE06": 2.2, "DD-PBE0": 1.9, "HISS": 1.2, "HSE06, relaxed": 2.1}, "range_in_decades": 1.4, "H's_rate_over_D's": 3.2}, "250 °C": {"prefactor_THz": 38.0, "log10_of_the_rate_per_second": {"r²SCAN": 5.6, "HSE06": 5.3, "DD-PBE0": 5.0, "HISS": 4.5, "HSE06, relaxed": 5.2}, "range_in_decades": 1.0, "H's_rate_over_D's": 2.1}, "400 °C": {"prefactor_THz": 28.0, "log10_of_the_rate_per_second": {"r²SCAN": 7.2, "HSE06": 7.0, "DD-PBE0": 6.8, "HISS": 6.4, "HSE06, relaxed": 6.9}, "range_in_decades": 0.8, "H's_rate_over_D's": 1.8}}}, {"hop": "H moves among the metals", "saddles_on_the_way": 4, "at_the_highest": "a rearrangement on the way", "H_moves_Å": [1.84], "film's_change": {"furthest_move": "O by 1.33 Å", "move_over_0.5_Å": "8 O and 2 Zn", "bonds_broken": "6 Zn–O", "bonds_made": "6 Zn–O"}, "saddle": {"its_unstable_mode_moves_most": "Zn", "hydrogen": [{"nearest_O_Å": 2.406, "its_metals": "Ga at 1.77 Å (4 O), Zn at 2.04 Å (3 O)", "Bader_charge_e": -0.5}], "atoms_within_3.5_Å_of_the_moving_H_xyz": "H 0.00 0.00 0.00; Ga -1.45 -0.91 0.48; Zn 0.43 0.88 1.80; O -1.27 0.11 2.04; O -0.64 -2.28 -0.72; Ga 0.10 -1.57 -2.29; O -2.78 0.06 -0.51; O -0.38 2.07 -1.96; Zn -1.95 0.91 -2.03; O 0.93 2.63 1.04; Zn -0.53 2.95 -0.23; Zn 1.52 1.46 -2.20; O 1.49 -0.45 -2.69; O 2.05 0.31 2.64; O -1.16 -0.50 -3.22", "imaginary_wavenumber_cm⁻¹": 79}, "end": {"hydrogen_is": "H on metal", "hydrogen": [{"nearest_O_Å": 2.473, "its_metals": "Ga at 1.61 Å (4 O)", "Bader_charge_e": -0.42}]}, "end_over_the_start_eV": {"r²SCAN": 0.66, "HSE06": 0.7, "DD-PBE0": 0.71, "HISS": 0.79, "HSE06, relaxed": 0.7}, "barrier_eV": {"r²SCAN": 0.89, "HSE06": 0.93, "DD-PBE0": 0.96, "HISS": 1.09, "HSE06, relaxed": 0.94}, "barrier's_range_across_methods": {"eV": 0.2, "percent_of_their_mean": 21}, "zero-point_change_eV": -0.07, "other_saddles_that_slow_it": [{"over_r²SCAN's_highest_eV": {"r²SCAN": -0.03, "HSE06": -0.04, "DD-PBE0": -0.04, "HISS": -0.01}, "imaginary_wavenumber_cm⁻¹": 90, "zero-point_change_eV": -0.06, "prefactor_THz": {"100 °C": 13.0, "250 °C": 8.5, "400 °C": 6.9}}, {"over_r²SCAN's_highest_eV": {"r²SCAN": -0.06, "HSE06": -0.09, "DD-PBE0": -0.08, "HISS": -0.08}, "imaginary_wavenumber_cm⁻¹": 112, "zero-point_change_eV": -0.08, "prefactor_THz": {"100 °C": 190.0, "250 °C": 120.0, "400 °C": 99.0}}], "rates": {"100 °C": {"prefactor_THz": 210.0, "log10_of_the_rate_per_second": {"r²SCAN": 1.5, "HSE06": 1.0, "DD-PBE0": 0.6, "HISS": -1.5, "HSE06, relaxed": 0.9}, "range_in_decades": 2.9, "H's_rate_over_D's": 1.4}, "250 °C": {"prefactor_THz": 140.0, "log10_of_the_rate_per_second": {"r²SCAN": 4.6, "HSE06": 4.3, "DD-PBE0": 4.0, "HISS": 2.5, "HSE06, relaxed": 4.2}, "range_in_decades": 2.1, "H's_rate_over_D's": 1.2}, "400 °C": {"prefactor_THz": 120.0, "log10_of_the_rate_per_second": {"r²SCAN": 6.4, "HSE06": 6.1, "DD-PBE0": 5.9, "HISS": 4.7, "HSE06, relaxed": 6.1}, "range_in_decades": 1.6, "H's_rate_over_D's": 1.2}}, "notes": ["Its rates, and H's over D's (in r²SCAN), count the other saddles given too, while the barrier and the prefactor beside them are those of r²SCAN's highest alone. A height over it is from single points at both saddles, as the search left them, with spin tested only at a narrow gap. Relaxed HSE06 takes HSE06's."]}]}], "note_on_the_runs": "A run of rough relaxations has up to four, with the time of all and the steps of the longest.", "run_times": ["rough r²SCAN relaxations of a search, in our DFT code, 16 runs (151 atoms): 163 to 1,102 s each on 4 vCPUs (AMD EPYC, Intel Xeon).", "rough r²SCAN bands, with their saddles and descents, in our DFT code, 65 runs (151 atoms): 118 to 5,905 s each on 4 vCPUs (AMD EPYC, Intel Xeon).", "r²SCAN saddle search and single point, in our DFT code, 6 runs (151 atoms): 150 to 992 s each on 8 vCPUs (AMD EPYC, Intel Xeon).", "single points in HSE06, DD-PBE0, HISS, with the search for lower states, in our DFT code, 10 runs (151 atoms): 36 to 64 s each on one H100.", "HSE06 saddle search and single point, in our DFT code, 5 runs (151 atoms): 23 to 32 s each on one H100.", "r²SCAN relaxation and single point, in our DFT code, 5 runs (151 atoms): 115 to 289 s each on 8 vCPUs (AMD EPYC, Intel Xeon).", "HSE06 relaxation and single point, in our DFT code, 5 runs (151 atoms): 20 to 29 s each on one H100.", "the whole cell's rough r²SCAN force constants, by finite differences, in our DFT code, 9 runs (151 atoms): 132 to 203 s each on one H100.", "single points in r²SCAN, HSE06, DD-PBE0, HISS, with the search for lower states, in our DFT code, 3 runs (151 atoms): 36 to 42 s each on one H100."]}